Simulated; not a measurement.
{"formula": "KCaCl3", "space_group": "Pm-3m", "property": "lattice thermal conductivity", "of": {"temperature_K": 300}, "method": {"name": "harmonic phonons by finite displacements in r²SCAN+rVV10", "program": "Our DFT code for the forces and phonopy 4.13 for the interpolation, with our own scripts for the force constants and sums", "known_error": "In our tests of r²SCAN, 11 of 136 crystals with a measured structure had an imaginary mode, and in 7 crystals whose lowest mode was at 20i to 73i cm⁻¹, VASP's lay within 9 cm⁻¹ of it."}, "notes": ["The remaining notes are on the crystal's structure and ground state.", "The gap of a halide in r²SCAN+rVV10 is typically 25 to 35% too narrow, by our tests."], "caution": "Some of these results are doubtful; see the notes after them.", "structure": {"cell": {"a": 5.315}, "sites": [["K", "1a", 0, 0, 0], ["Ca", "1b", 0.5, 0.5, 0.5], ["Cl", "3c", 0, 0.5, 0.5]], "relaxed_in": "r²SCAN+rVV10", "starting_structure": "a calculated one from the Materials Cloud three-dimensional crystals database, as copied in the data set Massive Atomic Diversity"}, "values": {"conductivity_W_per_m_K": null}, "ground_state": {"method": "r²SCAN+rVV10", "program": "our DFT code", "energy_above_hull_meV_per_atom": 67, "magnetic_order": "none"}, "notes_on_the_results": {"notes": ["No conductivity was calculated, since the Boltzmann equation needs every phonon to be real.", "There are imaginary modes at 10 of the 10 wavevectors that were calculated. The lowest calculated mode is 69i cm⁻¹ at R. It has 100% of its kinetic energy on Cl. Cl moves furthest. So the crystal would distort at 0 K, unless zero-point motion prevents it. Heat can make such a structure stable, which harmonic phonons can't show.", "The remaining notes are on the crystal's structure and ground state.", "The crystal lies 67 meV per atom above another structure of this formula, one built by analogy with a form of KCaBr₃, in space group Cmcm."]}, "run_times": {"this_property": ["Our DFT code, r²SCAN+rVV10 single point, 10 runs: from 9 s (5 atoms, 128 k-points) to 32 s (10 atoms, 64 k-points) on 4 vCPUs, summing to 3.1 min.", "Our DFT code, r²SCAN+rVV10 single point, 15 runs (20 atoms, 32 k-points): 7 to 24 s each on 16 vCPUs, summing to 3.9 min.", "Our DFT code, r²SCAN DFPT permittivity and Born charges with their ground state (5 atoms, 54 k-points, further k-points of its own for the field's response): 11 s on 4 vCPUs (AMD EPYC).", "phonopy, phonon spectrum and thermal properties from given force constants (5 atoms): 1 s on 4 vCPUs (Intel Xeon).", "phonopy, phonon density of states from given force constants (5 atoms): 2 s on 4 vCPUs (Intel Xeon).", "Together these used 75 vCPU-minutes."]}}